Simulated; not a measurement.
{"series": "Guests put into the same voids of amorphous NbN, in which only the guest changes", "guest": "Al", "host": "amorphous NbN", "what": "One extra Al atom, put in turn into each cell's roomiest void and the roomiest that lies 4.5 Å or more from that, and the lowest way that was found out of the place in which it comes to rest. That can be the site of a host atom, which it has pushed away. These are single hops, often uphill or with neighbours moving too, and not a path across the film.", "method": "Plane-wave PAW DFT in our DFT code, in neutral cells at the host's own lattice, with a Gaussian smearing of 0.1 eV and no vibrational terms. r²SCAN relaxed the atoms to about 0.025 eV/Å, and ran climbing-image elastic bands to 0.06, at the one k-point (¼, ¼, ¼) and without the program's default test that a top has only one unstable direction. Its energies are single points with a search for lower electronic states, on a shifted 2×2×2 mesh, with a smooth cutoff centred on 510 eV, and are extrapolated to no smearing. PBEsol and RPBE have the same structures, scaled to the host's volume in that functional, with no relaxation or search of their own, so a very low barrier can come out negative. They start from r²SCAN's state, or for a foreign guest from V to Ni afresh, with a moment on it.", "search": "The learned potential PET-MAD-S 1.6 let the guest fall, up to six times, to any lower state that it found within 2 Å or behind a barrier under 0.3 eV. It then pulled it in up to 16 directions until it rested in a well 2 Å or more away, and relaxed up to six of those paths. r²SCAN ran up to four of the lowest. From r²SCAN's start, another learned potential then made bands to up to 32 points around the guest, and r²SCAN ran up to three of the lowest. Where r²SCAN met a lower start, both searches proposed again from there, for up to six rounds in all. r²SCAN's lowest band from the last start that moves the guest 1.8 Å or more is given, with any that ends in a well preferred.", "definitions": "The solution energy is the cell's with the guest, less the host's and that of an atom of the guest's element. Where the host relaxed to a lower state once the guest was taken out, that state is the reference (host_settled_by_eV). The barrier is the path's top over its start, and the top over the element is the sum of those two. Any settling of the glass along the path counts in its top and end. Where the guest's resting place includes the chief moves of a still lower state, which the same cell reached once a guest was taken out in another run, that one is the reference (host_settled_in_another_run_by_eV). An element's reference is its crystal, relaxed in each functional: face-centred cubic Al. A rate is (kT/h) exp(−barrier/kT), with that prefactor assumed, for a guest that is already at the start. It ignores the hop back, and so is no rate of diffusion. Neighbours lie within 0.45 Å of the sum of the two covalent radii. Charges and volumes are Bader's, and are null where the program warned of unstable basins at or beside the guest, and for Be, whose charges proved erratic. Moments are Hirshfeld's, and in a host that is otherwise no magnet a small one on the cell alone may be an artefact. atoms_near lists those within 3.6 Å of the guest, by their x, y and z from it in Å. band is at the one k-point, and gives each image's distance of the guest from its start in Å, and its energy in eV. Of the other bands, an unfinished one was usually stopped as too high, so its top is no saddle, and one to no well ends under 0.05 eV below its top. band's_warnings are the program's own codes. estimated_change_at_a_relaxed_volume_eV comes from the pressures and the bulk modulus, and isn't included in any value.", "lab_check": "This missed its check. It rests on three loose measurements of Cu's activation energy, with a mark of 25% on average. The last probably includes the energy of solution, and our mean top over the element is 58% under it. We found no value that we could use for amorphous Ta–N, Ta–Si–N, Ti–Si–N, W–N or a carbide. In 32 scored cases in metallic glasses the same barrier was on average 53% off, and too low in all. So these single hops' barriers and rates shouldn't be taken for those of long-range diffusion. No solution energy was checked.", "known_errors": "Sites differ, so in nitrides and carbides a case's mean solution energy has a standard error of about 0.24 eV (34% of its typical size), and its mean barrier one of 0.23 eV (18%). In other hosts those are 0.16 eV (26%) and 0.18 eV (16%). A missed path leaves a barrier too high, and a missed site leaves a solution energy too high and usually its barrier too low. A settling of the glass that no run exposed counts as binding, and leaves a solution energy too low. The later rounds of the search lowered the first round's top by over 0.1 eV in 161 of 791 voids. In 5% of hops the motion across the top is chiefly the host's, so the barrier of the guest's own step may differ. In 15 cases, a search twice as hard from another seed moved 90 solution energies by a mean of 0.24 eV (31% of their mean size): 22 down and 14 up by over 0.1 eV, and at worst by 2.0. It moved 88 barriers by a mean of 0.29 eV (22% of their mean size): 22 down and 24 up by over 0.1 eV, and at worst by 2.5. It moved those 15 cases' mean barriers by a mean of 0.16 eV (12% of their mean size). Going from the one k-point to the mesh moved 1309 barriers of voids and vacancies by a mean of 0.05 eV (5% of their mean size), and a 3×3×3 mesh then moved 16 voids' barriers by a mean of 0.02 eV (1% of their mean size). VASP's r²SCAN, on the same structures, differed from 23 barriers by a mean of 0.005 eV (0.5% of their mean size). The test of a top's order left 13 voids' barriers unchanged, 12 of them in metallic glasses. Three more, in trial cells of nitrides, gave no comparison, as the repeat found a lower start. No larger cell was tried.", "the_host": {"cells": "3 periodic cells with no surface, chosen from four or five for a low energy and no strong Bragg peak, though so small a cell can be partly ordered or demixed. Learned potentials quenched them from the melt (NEP89, under 1 GPa, at about 100 K/ps; PET-MAD-S 1.6 at about 200 K/ps), with springs to keep hot anions from pairing. The learned PET-MAD-S 1.6 annealed each briefly and kept whichever of 500 or more local disturbances, swaps of unlike atoms among them, lowered it, and r²SCAN relaxed it to about zero stress. Such a glass can still settle further, and a deposited film can be more porous, less pure or crystalline.", "atoms_in_a_cell": {"N": 56, "Nb": 56}, "in_r²SCAN_without_spin": {"density_g_cm3": 7.47, "one_cell's_rough_bulk_modulus_GPa": 240, "states_at_the_Fermi_level_per_eV_and_atom": 0.36, "mean_Bader_charges_e": {"N": -1.64, "Nb": 1.64}}}, "over_the_voids": {"solution_energy_eV": {"count": 6, "mean": {"PBEsol": -0.28, "RPBE": 0.14}, "r²SCAN's_range": [0.45], "r²SCAN's_standard_error": 0.12, "methods'_agreement_beyond_0.05_eV": {"on_each_member's_sign": {"disagree": 3}, "on_each_pair's_order": {"agree": 10, "too_close_to_tell": 3}}}, "barrier_eV": {"count": 6, "mean": {"r²SCAN": 1.64, "PBEsol": 1.61, "RPBE": 1.47}, "r²SCAN's_standard_error": 0.29, "methods'_agreement_beyond_0.05_eV": {"on_each_member's_sign": {"agree": 6, "disagree": 0}, "on_each_pair's_order": {"agree": 14, "disagree": 0}}}, "top_over_the_element_eV": {"count": 6, "mean": {"r²SCAN": 1.59, "PBEsol": 1.33, "RPBE": 1.62}, "r²SCAN's_standard_error": 0.23, "methods'_agreement_beyond_0.05_eV": {"on_each_member's_sign": {"agree": 6, "disagree": 0}, "on_each_pair's_order": {"agree": 12}}}}, "voids": [{"cell": 1, "solution_energy_eV": {"r²SCAN": 0.04, "PBEsol": -0.09, "RPBE": 0.31}, "barrier_eV": {"r²SCAN": 1.32, "PBEsol": 1.26, "RPBE": 1.33}, "top_over_the_element_eV": {"r²SCAN": 1.36, "PBEsol": 1.17, "RPBE": 1.65}, "end_over_start_eV": {"r²SCAN": 1.1, "PBEsol": 0.98, "RPBE": 1.04}, "barrier_in_VASP_on_the_same_structures_eV": {"r²SCAN": 1.32}, "log10_of_the_hop's_rate_per_s": {"100 °C": {"r²SCAN": -4.9, "PBEsol": -4.2, "RPBE": -5.1, "spread": 0.9}, "400 °C": {"r²SCAN": 3.3, "PBEsol": 3.7, "RPBE": 3.2, "spread": 0.5}}, "in_r²SCAN": {"start's_distance_from_the_void_Å": 0.3, "at_the_start": {"neighbours": {"N": {"count": 4, "shortest_Å": 1.88, "mean_Å": 2.0}, "Nb": {"count": 9, "shortest_Å": 2.75, "mean_Å": 2.88}}, "charge_e": null, "moment_μB": 0.0, "atoms_near": "N 1.24 0.42 1.35; N -0.21 1.85 -0.59; N -2.00 -0.20 -0.25; N 0.19 -2.11 -0.26; Nb -1.94 1.76 0.82; Nb -1.49 0.80 -2.17; Nb 1.17 -1.48 -2.02; Nb 2.85 0.06 -0.03; Nb 1.40 -2.07 1.37; Nb 1.31 1.45 -2.19; Nb -0.21 0.45 2.90; Nb -1.63 -2.19 -1.15; N -0.33 -1.68 2.50; Nb 1.28 2.69 0.99; N -0.82 -1.28 -2.87; N -0.44 2.51 2.17; N 2.63 2.04 -0.57; Nb -3.00 -1.10 1.40; N -2.30 0.50 2.62; N 2.74 -0.04 -2.24"}, "host_atoms_displaced_over_1_Å_at_the_start": {}, "rise_in_the_cell's_pressure_on_insertion_GPa": 0.67, "estimated_change_at_a_relaxed_volume_eV": {"solution_energy": -0.01, "barrier": 0.01}, "at_the_top": {"neighbours": {"N": {"count": 4, "shortest_Å": 1.91, "mean_Å": 1.97}, "Nb": {"count": 8, "shortest_Å": 2.72, "mean_Å": 2.97}}, "charge_e": 2.39, "volume_Å³": 4.2, "moment_μB": 0.0, "atoms_near": "N 1.24 1.19 0.82; N 0.29 -1.78 -0.78; N -0.48 -0.84 1.73; N -1.88 0.32 -0.69; Nb -0.19 1.17 2.45; N -0.22 2.46 -1.18; Nb -1.55 -1.64 -1.67; Nb 2.15 -1.90 0.09; Nb 2.83 0.72 -0.52; Nb 1.20 -0.94 -2.56; Nb -1.84 2.35 0.22; Nb -2.95 -0.45 0.99; Nb -1.42 1.30 -2.63; N -2.30 1.22 2.10; N 3.25 -0.47 1.15; Nb -1.25 -2.77 1.76; N -2.60 -2.42 -0.01; N -0.81 -0.71 -3.40; Nb 1.40 3.27 0.36; N -0.39 3.19 1.60"}, "moving_most_across_the_top": "Nb, 2.9 Å from the guest", "at_the_end": {"neighbours": {"N": {"count": 4, "shortest_Å": 1.81, "mean_Å": 1.93}, "Nb": {"count": 7, "shortest_Å": 2.57, "mean_Å": 3.0}}, "charge_e": 2.42, "volume_Å³": 4.1, "moment_μB": 0.0}, "jump_Å": 2.17, "neighbours_left_behind": 8, "other_atoms_that_moved_over_1_Å": ["Nb 1.9", "N 1.4"], "band": [[0.0, 0.0], [0.0, 0.08], [0.2, 0.54], [0.4, 0.88], [0.7, 1.16], [0.8, 1.32], [1.0, 1.13], [1.2, 1.17], [1.7, 1.23], [2.2, 1.12]], "band's_warnings": ["neb_end_point"], "other_bands'_tops_eV": ["1.32", "3.60 (unfinished)", "4.13 (unfinished)"], "moved_with_spin": false, "rise_in_the_cell's_pressure_from_start_to_top_GPa": -0.25}}, {"cell": 1, "solution_energy_eV": {"PBEsol": -0.3}, "barrier_eV": {"PBEsol": 1.88, "RPBE": 1.67}, "top_over_the_element_eV": {"PBEsol": 1.57, "RPBE": 1.72}, "end_over_start_eV": {"PBEsol": 0.57, "RPBE": 0.64}, "log10_of_the_hop's_rate_per_s": {"100 °C": {"r²SCAN": -14.2, "PBEsol": -12.5, "RPBE": -9.7, "spread": 4.5}, "400 °C": {"r²SCAN": -1.9, "PBEsol": -0.9, "RPBE": 0.6, "spread": 2.5}}, "in_r²SCAN": {"start's_distance_from_the_void_Å": 0.3, "at_the_start": {"neighbours": {"N": {"count": 4, "shortest_Å": 1.86, "mean_Å": 2.0}, "Nb": {"count": 9, "shortest_Å": 2.7, "mean_Å": 2.93}}, "charge_e": null, "moment_μB": 0.0, "atoms_near": "N 1.13 -1.32 0.69; N -1.34 0.57 -1.16; N -0.36 1.20 1.55; N 1.27 -0.15 -1.89; Nb 0.33 1.87 -1.92; N -0.45 -2.16 -1.56; Nb 2.71 0.47 -0.39; Nb -0.86 -2.62 0.72; Nb 1.41 0.12 2.58; Nb -1.94 2.24 0.06; Nb -1.61 -0.18 2.51; Nb -2.41 -1.26 -1.28; Nb 1.68 -2.24 -1.24; Nb 1.07 2.71 0.96; N -2.59 -1.34 0.97; N -0.27 3.31 -0.46; N -0.59 -2.14 2.73; N 2.81 1.52 1.51; Nb -0.14 -0.87 -3.42"}, "host_atoms_displaced_over_1_Å_at_the_start": {}, "rise_in_the_cell's_pressure_on_insertion_GPa": 1.42, "estimated_change_at_a_relaxed_volume_eV": {"solution_energy": -0.04, "barrier": -0.1}, "at_the_top": {"neighbours": {"N": {"count": 3, "shortest_Å": 1.85, "mean_Å": 1.87}, "Nb": {"count": 4, "shortest_Å": 2.54, "mean_Å": 2.72}}, "charge_e": 2.36, "volume_Å³": 4.8, "moment_μB": 0.0}, "moving_most_across_the_top": "the guest", "at_the_end": {"neighbours": {"N": {"count": 5, "shortest_Å": 1.98, "mean_Å": 2.06}, "Nb": {"count": 7, "shortest_Å": 2.72, "mean_Å": 2.99}}, "charge_e": 2.46, "volume_Å³": 4.1, "moment_μB": 0.0}, "jump_Å": 2.93, "neighbours_left_behind": 8, "other_atoms_that_moved_over_1_Å": ["Nb 2.6"], "band": [[0.0, 0.0], [0.2, 0.68], [0.5, 1.64], [0.8, 1.87], [0.7, 1.16], [0.8, 1.01], [1.0, 1.74], [1.6, 2.01], [2.5, 1.62], [2.8, 1.12], [2.9, 0.68]], "other_bands'_tops_eV": ["3.21", "3.21 (unfinished)", "4.21 (unfinished)"], "moved_with_spin": false, "rise_in_the_cell's_pressure_from_start_to_top_GPa": 1.34}}, {"cell": 2, "solution_energy_eV": {"PBEsol": -0.16, "RPBE": 0.22}, "barrier_eV": {"PBEsol": 0.76, "RPBE": 0.78}, "top_over_the_element_eV": {"PBEsol": 0.6}, "end_over_start_eV": {"PBEsol": 0.57, "RPBE": 0.54}, "log10_of_the_hop's_rate_per_s": {"100 °C": {"r²SCAN": -0.6, "PBEsol": 2.6, "RPBE": 2.4, "spread": 3.2}, "400 °C": {"r²SCAN": 5.7, "PBEsol": 7.4, "RPBE": 7.3, "spread": 1.7}}, "in_r²SCAN": {"start's_distance_from_the_void_Å": 0.8, "at_the_start": {"neighbours": {"N": {"count": 4, "shortest_Å": 1.87, "mean_Å": 1.95}, "Nb": {"count": 6, "shortest_Å": 2.91, "mean_Å": 3.08}}, "charge_e": 2.47, "volume_Å³": 4.4, "moment_μB": 0.0, "atoms_near": "N -0.81 -1.59 0.56; N -0.95 0.34 -1.63; N -1.21 1.16 1.07; N 1.71 -0.54 -0.95; N 2.07 0.46 1.84; Nb 0.81 0.15 -2.78; Nb -2.49 1.52 -0.75; Nb -2.55 -0.49 1.57; Nb -2.02 -1.99 -1.12; Nb 3.02 -1.02 0.60; Nb 1.09 -2.57 -1.68; Nb -0.46 3.11 1.08; N 1.36 3.01 0.53; N -3.43 -0.38 -0.33; N 1.50 2.16 -2.28; Nb 1.28 -0.84 3.15"}, "host_atoms_displaced_over_1_Å_at_the_start": {"Nb": 2}, "rise_in_the_cell's_pressure_on_insertion_GPa": 0.94, "estimated_change_at_a_relaxed_volume_eV": {"solution_energy": -0.01, "barrier": -0.05}, "at_the_top": {"neighbours": {"N": {"count": 3, "shortest_Å": 1.83, "mean_Å": 1.87}, "Nb": {"count": 4, "shortest_Å": 2.66, "mean_Å": 2.94}}, "charge_e": 2.26, "volume_Å³": 6.1, "moment_μB": 0.0, "atoms_near": "N -1.20 -0.87 1.07; N 1.72 0.29 -0.66; N -1.10 0.96 -1.24; Nb 0.59 0.69 -2.50; Nb -2.32 -1.36 -0.71; Nb 2.84 -0.23 1.02; N -1.73 1.96 1.59; N 1.88 1.23 2.22; Nb 0.69 -2.55 -1.97; Nb -2.58 2.05 -0.32; N 1.86 -1.56 2.30; Nb -2.87 0.21 1.99"}, "moving_most_across_the_top": "the guest", "at_the_end": {"neighbours": {"N": {"count": 4, "shortest_Å": 1.84, "mean_Å": 1.95}, "Nb": {"count": 8, "shortest_Å": 2.74, "mean_Å": 2.95}}, "charge_e": null, "moment_μB": 0.0}, "jump_Å": 2.57, "neighbours_left_behind": 5, "other_atoms_that_moved_over_1_Å": [], "band": [[0.0, 0.0], [0.0, 0.11], [0.1, 0.34], [0.1, 0.46], [0.8, 1.0], [1.6, 0.63], [1.9, 0.46], [1.9, 0.48], [2.1, 0.91], [2.3, 0.97], [2.6, 0.71]], "band's_warnings": ["neb_end_point"], "other_bands'_tops_eV": ["1.03", "1.12", "1.12 (unfinished)", "1.22 (unfinished)"], "moved_with_spin": false, "rise_in_the_cell's_pressure_from_start_to_top_GPa": 0.95}}, {"cell": 2, "solution_energy_eV": {"r²SCAN": -0.09, "PBEsol": -0.37, "RPBE": -0.02}, "barrier_eV": {"r²SCAN": 1.6, "PBEsol": 1.65, "RPBE": 1.47}, "top_over_the_element_eV": {"r²SCAN": 1.51, "PBEsol": 1.29, "RPBE": 1.45}, "end_over_start_eV": {"r²SCAN": 0.69, "PBEsol": 0.47, "RPBE": 0.36}, "log10_of_the_hop's_rate_per_s": {"100 °C": {"r²SCAN": -8.7, "PBEsol": -9.4, "RPBE": -7.0, "spread": 2.4}, "400 °C": {"r²SCAN": 1.2, "PBEsol": 0.8, "RPBE": 2.1, "spread": 1.3}}, "host_settled_in_another_run_by_eV": {"r²SCAN": 0.34}, "in_r²SCAN": {"start's_distance_from_the_void_Å": 0.6, "at_the_start": {"neighbours": {"N": {"count": 3, "shortest_Å": 1.91, "mean_Å": 1.99}, "Nb": {"count": 8, "shortest_Å": 2.66, "mean_Å": 2.87}}, "charge_e": 1.49, "volume_Å³": 8.4, "moment_μB": 0.0}, "host_atoms_displaced_over_1_Å_at_the_start": {"N": 1}, "rise_in_the_cell's_pressure_on_insertion_GPa": 1.7, "estimated_change_at_a_relaxed_volume_eV": {"solution_energy": -0.07, "barrier": -0.06}, "at_the_top": {"neighbours": {"N": {"count": 1, "shortest_Å": 1.89, "mean_Å": 1.89}, "Nb": {"count": 5, "shortest_Å": 2.49, "mean_Å": 2.56}}, "charge_e": 1.18, "volume_Å³": 10.6, "moment_μB": 0.0}, "moving_most_across_the_top": "the guest", "at_the_end": {"neighbours": {"N": {"count": 2, "shortest_Å": 1.87, "mean_Å": 2.01}, "Nb": {"count": 8, "shortest_Å": 2.73, "mean_Å": 2.93}}, "charge_e": 1.06, "volume_Å³": 11.3, "moment_μB": 0.0}, "jump_Å": 2.87, "neighbours_left_behind": 7, "other_atoms_that_moved_over_1_Å": ["Nb 1.1"], "band": [[0.0, 0.0], [0.4, 0.35], [1.0, 1.19], [1.5, 1.52], [2.1, 1.36], [2.8, 0.77], [2.8, 0.74], [2.9, 0.57]], "other_bands'_tops_eV": ["1.52", "1.52", "2.04 (unfinished)", "3.19 (unfinished)"], "moved_with_spin": false, "rise_in_the_cell's_pressure_from_start_to_top_GPa": 0.7}}, {"cell": 3, "solution_energy_eV": {"r²SCAN": 0.45, "PBEsol": -0.11, "RPBE": 0.42}, "barrier_eV": {"r²SCAN": 1.02, "PBEsol": 1.18, "RPBE": 1.07}, "top_over_the_element_eV": {"r²SCAN": 1.47, "PBEsol": 1.06, "RPBE": 1.48}, "end_over_start_eV": {"r²SCAN": 0.49, "PBEsol": 0.59, "RPBE": 0.64}, "log10_of_the_hop's_rate_per_s": {"100 °C": {"r²SCAN": -0.9, "PBEsol": -3.0, "RPBE": -1.5, "spread": 2.1}, "400 °C": {"r²SCAN": 5.5, "PBEsol": 4.3, "RPBE": 5.2, "spread": 1.2}}, "in_r²SCAN": {"start's_distance_from_the_void_Å": 1.5, "at_the_start": {"neighbours": {"N": {"count": 3, "shortest_Å": 2.02, "mean_Å": 2.06}, "Nb": {"count": 6, "shortest_Å": 2.66, "mean_Å": 2.84}}, "charge_e": 1.31, "volume_Å³": 10.3, "moment_μB": 0.0, "atoms_near": "N 0.51 -1.77 0.83; N 0.42 0.96 1.77; N -0.05 2.04 -0.53; Nb 2.00 -0.42 1.70; Nb -1.59 -1.17 -1.92; Nb 1.96 1.61 -1.15; Nb -1.10 2.26 1.36; Nb -1.30 1.75 -1.99; Nb 1.33 -0.99 -2.51; N -2.87 0.41 -1.24; N -2.31 -2.37 -0.44; N 3.05 1.25 0.65; N -0.66 0.03 -3.32; Nb -0.20 -3.40 -0.42; Nb -0.58 -2.29 2.51; N -3.00 1.13 1.54; N 3.18 -0.37 -1.59"}, "host_atoms_displaced_over_1_Å_at_the_start": {"N": 1, "Nb": 2}, "rise_in_the_cell's_pressure_on_insertion_GPa": 0.83, "estimated_change_at_a_relaxed_volume_eV": {"solution_energy": -0.02, "barrier": 0.0}, "at_the_top": {"neighbours": {"N": {"count": 2, "shortest_Å": 1.87, "mean_Å": 1.88}, "Nb": {"count": 6, "shortest_Å": 2.61, "mean_Å": 2.88}}, "charge_e": 1.82, "volume_Å³": 7.2, "moment_μB": 0.0, "atoms_near": "N -0.88 -0.51 1.57; N 1.62 0.75 -0.63; Nb -0.62 -0.15 -2.54; N -1.70 2.05 0.14; Nb 0.56 0.94 2.63; Nb -1.73 -2.25 0.36; Nb 0.14 2.90 -0.24; Nb -2.87 0.18 -0.92; Nb 0.71 -1.93 2.22; N 1.04 -1.63 -2.37; N -1.85 -1.83 -1.67; N 2.17 -0.37 2.20; N 2.18 -2.27 0.25; N 1.47 2.61 1.31; Nb 0.66 -3.14 -0.86; Nb 2.93 -1.03 -1.27; Nb 3.18 1.34 1.02"}, "moving_most_across_the_top": "the guest", "at_the_end": {"neighbours": {"N": {"count": 2, "shortest_Å": 1.87, "mean_Å": 1.93}, "Nb": {"count": 8, "shortest_Å": 2.68, "mean_Å": 2.88}}, "charge_e": 1.48, "volume_Å³": 8.2, "moment_μB": 0.0}, "jump_Å": 2.52, "neighbours_left_behind": 4, "other_atoms_that_moved_over_1_Å": ["Nb 1.2", "Nb 1.1"], "band": [[0.0, 0.0], [0.5, 0.33], [0.6, 0.66], [0.8, 0.77], [1.3, 0.85], [1.7, 0.87], [1.6, 0.79], [1.4, 0.46], [2.1, 1.06], [2.7, 0.48], [2.5, 0.51]], "band's_warnings": ["neb_end_point"], "other_bands'_tops_eV": ["1.18", "1.37 (unfinished)", "2.71 (unfinished)", "3.78 (unfinished)"], "moved_with_spin": false, "rise_in_the_cell's_pressure_from_start_to_top_GPa": -0.1}}, {"cell": 3, "took_the_site_of_a_host_atom": "Nb", "doubts": ["Some of these results are doubtful; see the notes after them."], "solution_energy_eV": {"RPBE": -0.13}, "barrier_eV": {"PBEsol": 2.94, "RPBE": 2.52}, "top_over_the_element_eV": {"PBEsol": 2.28, "RPBE": 2.39}, "end_over_start_eV": {"PBEsol": 1.04, "RPBE": 0.86}, "log10_of_the_hop's_rate_per_s": {"100 °C": {"r²SCAN": -26.0, "PBEsol": -26.8, "RPBE": -21.1, "spread": 5.7}, "400 °C": {"r²SCAN": -8.4, "PBEsol": -8.9, "RPBE": -5.7, "spread": 3.2}}, "host_settled_by_eV": {"r²SCAN": 0.48}, "in_r²SCAN": {"start's_distance_from_the_void_Å": 2.5, "at_the_start": {"neighbours": {"N": {"count": 2, "shortest_Å": 1.9, "mean_Å": 1.93}, "Nb": {"count": 7, "shortest_Å": 2.65, "mean_Å": 2.93}}, "charge_e": 1.1, "volume_Å³": 11.3, "moment_μB": 0.0, "atoms_near": "N -1.10 1.16 -1.03; N 1.84 -0.29 -0.58; Nb 1.73 -1.42 1.42; Nb -1.14 -2.57 -0.25; Nb -0.25 2.81 -0.03; N -2.67 -1.07 0.28; Nb -2.32 -0.43 -1.72; Nb 0.24 1.51 2.58; Nb 1.54 -2.05 -1.68; N -0.65 -0.89 -2.93; N 1.51 2.54 1.18; N 1.27 2.41 -1.68; Nb -0.12 1.41 -2.91; Nb -2.07 -1.29 2.23; N -1.09 0.09 3.30; Nb 2.49 0.79 -2.39"}, "host_atoms_displaced_over_1_Å_at_the_start": {"N": 3, "Nb": 2}, "rise_in_the_cell's_pressure_on_insertion_GPa": 0.32, "estimated_change_at_a_relaxed_volume_eV": {"solution_energy": -0.02, "barrier": -0.24}, "at_the_top": {"neighbours": {"N": {"count": 2, "shortest_Å": 2.04, "mean_Å": 2.09}, "Nb": {"count": 6, "shortest_Å": 2.37, "mean_Å": 2.66}}, "charge_e": 1.19, "volume_Å³": 10.6, "moment_μB": 0.0, "atoms_near": "N -0.77 1.50 1.14; N -0.77 -1.10 1.66; Nb 2.34 0.00 -0.36; Nb -2.32 0.11 0.67; Nb -0.97 -0.89 -2.20; Nb 0.51 0.44 2.52; N -2.46 0.53 -1.35; Nb 1.18 -2.19 1.50; Nb -1.68 -2.56 0.44; N 2.01 1.64 1.74; N 2.34 1.14 -2.17; Nb 0.48 3.18 1.22; N 3.13 -1.17 1.33"}, "moving_most_across_the_top": "the guest", "at_the_end": {"neighbours": {"N": {"count": 3, "shortest_Å": 2.02, "mean_Å": 2.13}, "Nb": {"count": 9, "shortest_Å": 2.56, "mean_Å": 2.79}}, "charge_e": 1.33, "volume_Å³": 8.2, "moment_μB": 0.0}, "jump_Å": 3.81, "neighbours_left_behind": 6, "other_atoms_that_moved_over_1_Å": [], "band": [[0.0, 0.0], [0.3, 0.38], [0.8, 0.49], [0.9, 1.16], [1.5, 2.63], [2.2, 3.15], [2.6, 3.04], [3.0, 2.62], [3.4, 2.32], [3.6, 1.7], [3.8, 1.2]], "other_bands'_tops_eV": ["3.15", "3.15 (unfinished)", "4.11 (unfinished)", "5.57 (unfinished)"], "proposed_paths_that_gave_no_band": 1, "moved_with_spin": false, "rise_in_the_cell's_pressure_from_start_to_top_GPa": 2.09}, "notes_on_the_results": {"doubts": ["The host settled by 0.5 eV around this guest, so its cell is no longer quite the one that other guests met."]}}], "run_times": ["a search for paths on the learned potential PET-MAD-S 1.6 (113 atoms): 3,805 s on 16 vCPUs (AMD EPYC).", "r²SCAN relaxations and elastic bands in our DFT code, for a guest in a void, 6 runs (113 atoms): 347 to 1,257 s each on 16 vCPUs (AMD EPYC).", "searches for saddles and their ends with a learned potential, and not DFT, 8 runs (113 atoms): 53 to 117 s each on one shared H100.", "r²SCAN relaxations and elastic bands in our DFT code, for a guest in a void, 11 runs (113 atoms): 20 to 96 s each on one H200.", "searches for lower electronic states, and single points in r²SCAN, PBEsol and RPBE, in our DFT code, 10 runs (112 to 113 atoms): 28 to 122 s each on one H200.", "a search for paths on the learned potential PET-MAD-S 1.6, 3 runs (113 atoms): 1,302 to 2,751 s each on 4 vCPUs (AMD EPYC).", "r²SCAN relaxation of an element's crystal in our DFT code (1 atoms): 6 s on 8 vCPUs (AMD EPYC).", "PBEsol relaxation of an element's crystal in our DFT code (1 atoms): 5 s on 8 vCPUs (AMD EPYC).", "RPBE relaxation of an element's crystal in our DFT code (1 atoms): 6 s on 8 vCPUs (AMD EPYC)."]}